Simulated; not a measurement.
{"film": "amorphous In–Ga–Zn oxide (In:Ga:Zn = 2:1:3)", "defect": "one added H", "method": "Plane-wave PAW DFT in VASP 6.6.1, with the potentials In_d, Ga_d_GW, Zn, O and H, at 450 eV, in a periodic amorphous cell of about 72 metal atoms, made self-consistent at the one k-point (¼, ¼, ¼). Each run begins with a rough one in PBEsol, which in a charged cell gives a BRMIX warning, as it starts from neutral atoms. Every run is a single point at a structure that r²SCAN relaxed in our DFT code, in a cell that a learned potential had quenched. A defect's structure is a minimum from a search about one site. It needn't be the lowest there, nor its charge the stable one. The cell has one defect for about 100 O, and a uniform background cancels any charge. Its O are matched to the perfect film's by the least movement, which also names any vacant site, and a distance from the defect is from the nearest of that site and its H. r²SCAN and LAK are meta-GGAs, and HSE06 is a screened hybrid. A shift is a core electron's binding energy, as XPS sees it, less its element's mean in the perfect cell. An initial-state shift has no hole, and is that of the depth of r²SCAN's 1s level, for the metals too. A shift with the hole comes from the cost in total energy of taking an electron from one atom's O 1s, In 3d, Ga 2p or Zn 2p shell and out of the cell, while the valence electrons relax, without spin, and the atoms and the other core electrons are held. That cost less the 1s level's depth is set against its mean over eight O, or two atoms of that metal, drawn at random from the perfect cell, and the difference is added to the initial-state shift. A defect's cell is aligned with the perfect one on the levels of the half of the atoms that lie furthest from the defect. The atoms described are any hydroxyl's O, the nearest metal to any H on metal and, where electrons are trapped, the nearby metal or pair of metals whose spheres gain most s electrons in r²SCAN. Beside an H, those must also match the metals that hold the electrons in our DFT code. If that leaves no O or no metal, the most changed one is added, which is that within 4 Å whose 1s level the defect moves most, up or down. In, Ga and Zn count as bonded to O within 2.65, 2.35 and 2.5 Å, and to H within 2.45, 2.2 and 2.25, and H to O within 1.3.", "film's_making": "The film is modelled by 7 cubic, periodic and stoichiometric cells of 162 atoms, with no surface and no hydrogen of their own. A learned potential cooled each from a melt, at 10 K/ps from 1,900 to 700 K, at no pressure. 3 more of this film's cells were dropped for beginning to crystallise. r²SCAN relaxed the cells to zero pressure, though a cube keeps a shear stress of about 1 GPa, and aged them: it put a vacancy (neutral, and +2) or a proton at each O, or a hydride beside each metal atom, relaxed, undid that and relaxed again, and kept any form that was over 0.04 eV lower with no O–O or metal–metal bond. A wider search can still find lower ones. A sputtered or ALD film isn't made so, and its structure may differ.", "known_errors": "An initial-state shift can have the wrong sign beside a defect: in our first 450 or so defects, r²SCAN's hole added 0.4 to 1.0 eV at a hydroxyl, and took 0.3 to 1.0 eV from a metal with trapped electrons, 0.2 ± 0.1 from a hydride's metal and 0.1 ± 0.2 from an O beside a vacancy. Beside a charged defect that was alone, with no free carriers, the shifts would be roughly 0.2 eV higher for each positive charge and lower for each negative one, which can be 100% of them, and that isn't added. The few drawn atoms leave the zero of the shifts with a hole unsure by about 0.04 eV, or 8% of a shift of 0.5 eV. In five defects' cells, a cutoff of 600 eV or four k-points moved r²SCAN's shifts by at most 0.01 eV, or 2% of their mean size. Between gases, such shifts were within about 5% of those of PySCF with all electrons, though each metal had only two or three gases. No larger cell was tried, and no second code has repeated a film.", "lab_check": "Against hydroxyls' measured O 1s shifts in eight crystalline hydroxides and oxyhydroxides, r²SCAN's were 14% (0.16 eV) off on average, mostly too small, which passes our bar of 25%. LAK's and HSE06's were 12% off. In amorphous InGaZnO₄, ZnGa₂O₄ and ZnAl₂O₄, seven separations of O 1s from a metal's line, less the same in that metal's own oxide, were 92% (0.23 eV) off in r²SCAN, which misses that bar, though the sources themselves scatter by 0.1 to 0.3 eV. The shifts of metal–metal bonds in GaSe and InSe had the right sign and were 33% too small, but are too few for a test. No shift at a vacancy or a hydride was checked.", "series": "XPS shifts: added H atoms in amorphous In–Ga–Zn oxide (In:Ga:Zn = 2:1:3)", "cell": {"name": "cell 3, site 74", "atoms_with_no_defect": "In24 Ga12 Zn36 O90", "side_Å": 12.69, "film's_density_g/cm³": 6.06}, "charge": "−1", "hydrogen_is": "H on metal", "atoms_within_4_Å_of_the_defect_or_described_below,_by_their_numbers_in_this_cell,_xyz_in_Å": "H 162: 0.00 0.00 0.00; Ga 30: -0.21 -1.55 -0.37; In 0: 1.63 1.13 -0.59; O 116: 0.51 1.00 -2.38; O 74: 0.93 0.85 2.34; O 104: -1.71 -2.12 0.60; O 132: 1.27 -2.51 -0.02; In 8: -1.46 0.35 -2.43; O 128: -0.52 -1.78 -2.21; O 110: -1.89 1.96 -0.96; O 94: 3.19 0.28 0.60; Zn 62: -2.53 -0.99 1.99; O 120: 1.19 3.22 -0.28; O 153: -1.52 2.65 1.81; Ga 26: 0.27 -0.29 3.67; O 93: -3.14 -0.77 -1.81; In 21: -0.92 3.67 0.09; Zn 54: 0.05 2.56 2.87; O 114: -3.79 0.07 0.79; O 91: 0.96 -2.09 3.15; Ga 25: -3.56 1.59 -0.20; O 81: 3.19 1.08 -1.98", "about_this_form": ["This form came from a search for H on metal, which usually isn't the lowest at this charge: in r²SCAN a hydroxyl beside a metal–metal bond is often lower.", "The film doesn't go back once this defect is undone, so its changes include a lasting rearrangement."], "atoms": [{"line": "O 1s of atom 116", "is": "the most changed O within 4 Å", "neighbours_(and_how_many_O_each_metal_has)": "In at 2.07 Å (5 O), In at 2.12 Å (4 O), In at 2.16 Å (5 O)", "from_the_defect_Å": 2.63, "in_the_perfect_film": "Ga at 1.83 Å (4 O), In at 2.05 Å (5 O), In at 2.13 Å (5 O)", "moved_from_there_Å": 1.96, "initial-state_shift_in_r²SCAN_eV": -0.63, "of_which_the_change_from_the_perfect_film_eV": -0.72, "shift_with_the_hole_eV": {"r²SCAN": -0.89, "LAK": -0.9, "HSE06": -0.9}}, {"line": "Ga 2p of atom 30", "is": "the nearest metal to an H on metal", "neighbours": "O at 1.80, 1.87 and 1.88 Å; H at 1.61 Å; nearest metal Zn at 2.88 Å", "from_the_defect_Å": 1.61, "in_the_perfect_film": "O at 1.79, 1.83, 1.87 and 1.88 Å; nearest metal Zn at 2.87 Å", "moved_from_there_Å": 0.2, "initial-state_shift_in_r²SCAN_eV": 0.49, "of_which_the_change_from_the_perfect_film_eV": 0.45, "shift_with_the_hole_eV": {"r²SCAN": 0.28, "LAK": 0.25, "HSE06": 0.29}}], "other_atoms_within_4_Å": {"columns": "the atom (and its neighbours), its distance from the defect in Å, its initial-state shift in r²SCAN, and the change in that from the perfect film, in eV", "rows": ["In 0 (4 O and 1 H, was 5 O) 2.07 0.35 0.11", "O 74 (InGaZn, was In2GaZn) 2.65 -0.13 -0.49", "O 104 (GaZn3) 2.79 0.76 0.04", "O 132 (InGaZn) 2.81 -0.03 -0.04", "In 8 (5 O) 2.86 0.30 -0.26", "O 128 (In2GaZn) 2.88 0.50 0.10", "O 110 (In3Ga) 2.89 0.01 0.05", "O 94 (In3Zn) 3.25 -0.20 -0.15", "Zn 62 (4 O) 3.37 0.27 0.09", "O 120 (In2Zn2, was In2Zn) 3.45 0.57 0.32", "O 153 (InZn2) 3.55 -0.36 -0.03", "Ga 26 (5 O) 3.69 -0.12 -0.23", "O 93 (InZn2) 3.71 -0.35 -0.02", "In 21 (5 O) 3.78 0.00 0.18", "Zn 54 (4 O) 3.85 -0.43 -0.14", "O 114 (Ga2Zn) 3.88 0.24 0.14", "O 91 (In2GaZn) 3.90 -0.34 -0.04", "Ga 25 (4 O) 3.91 0.13 -0.04", "O 81 (In3) 3.91 -0.86 -0.67"]}, "initial-state_shifts_in_r²SCAN_of_the_cell's_90_O": {"mean_change_from_the_perfect_film_of_the_13_within_4_Å_eV": -0.12, "greatest_eV": {"here": 0.76, "at_the_same_sites_in_the_perfect_film": 0.71}, "number_over_+0.8_eV": {"here": 0, "at_the_same_sites_in_the_perfect_film": 0}}, "rough_addition_to_the_shifts_beside_the_defect_if_it_were_alone,_with_no_background_or_free_carriers,_as_a_point_charge_in_the_film's_calculated_static_permittivity_eV": -0.18, "mean_seconds_for_one_hole_on_16_vCPUs,_with_the_last_two_starting_from_r²SCAN's_orbitals": {"the start in PBEsol": 264, "r²SCAN": 456, "LAK": 608, "HSE06": 2720}, "run_times": ["r²SCAN ground state, with core levels and field gradients, in VASP, 2 runs (162 to 163 atoms): 637 to 654 s each on 16 vCPUs (AMD EPYC, Intel Xeon).", "single points with a core hole in r²SCAN, then LAK, then HSE06, in VASP, 2 runs (163 atoms): 3,415 to 4,684 s each on 16 vCPUs (AMD EPYC, Intel Xeon).", "LAK ground state, with core levels and field gradients, in VASP (163 atoms): 1,191 s on 16 vCPUs (AMD EPYC).", "HSE06 ground state, with core levels and field gradients, in VASP (163 atoms): 3,504 s on 16 vCPUs (AMD EPYC)."]}